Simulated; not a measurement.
{"material": "amorphous Al₀.₉Si₀.₁N₁.₀₃ on InAlAs₂", "family": "amorphous insulators on silicon, germanium and other cubic channels", "design": {"channel": "InAlAs2", "host": "Al", "guest": "Si", "share": 0.1, "nitrogen": 1}, "what": "one cell of amorphous Al₀.₉Si₀.₁N₁.₀₃", "formula": "Al59N67Si6", "method": "Quenched from the melt with the learned potential PET-MAD, which also gave the vibrations, and relaxed with its cell in r²SCAN (our DFT code). The gap with vibrations is from one snapshot, so its difference from the gap at rest is noisy. A gap is at Γ. It passes over one filled level for every 20 anions, and up to as many empty ones that are spread over fewer than ten atoms. Our DFT code is version 0.2.0, and VASP is version 6.6.1, in our patched build r10. PET-MAD gives forces in two ways, as the gradient of its energy and by a quicker direct prediction, which needn't agree with it. This cell was quenched with the gradient, and the glasses in the method's own check against measurements with the direct forces. The optical permittivity is from r²SCAN in VASP.", "check_against_measurements": {"summary": "This method failed its check, against internal photoemission from one group on 12 channels and photoemission from seven groups on silicon. Between channels, a change in the insulator's conduction edge over the channel's valence edge was 0.68 eV off (root mean square), where 0.5 was allowed and predicting no change gives 0.70. A change of insulator was 0.69 eV off for electrons, against 0.64, and 0.87 for holes, against 0.92. Without silica, both were about twice as far off as predicting no change. Against internal photoemission, the conduction edges of insulators other than silica lay 0.5 eV too low on silicon, on average, and 0.5 eV too high on germanium. Barriers for holes were 0.7 eV too high on average, and Al₂O₃'s and HfO₂'s on silicon 0.9 to 2.3 eV too high. Nine of the alloy channels weren't compared, SiGe among them. The channel's gap, which the barrier for electrons subtracts, is unchecked, as are the density, the permittivity and the bonds.", "properties": {}}, "caveats": ["By our own rule, a cell is partly crystallised if its cations' strongest Bragg peak is over half a perfect crystal's. Glassy ones have 0.15 to 0.4 of it, and some lie between.", "The hybrid's gaps of these glasses can miss those of real films by about 2 eV either way. Silica's is 9.9 eV against a measured 8.9 (Afanas'ev and Stesmans, 2000)."], "quench_ps": 13.8, "partly_crystallised": false, "density_g_cm3": 3.094, "optical_permittivity_zz": 4.483, "gap_ev": {"r2scan": 2.749, "hse06": 3.471, "dielectric_dependent_pbe0": 3.998, "dielectric_dependent_pbe0_with_vibrations": 3.587}, "cations": {"Al": {"anions_around": 4.051, "median_bond_angstrom": 1.9}, "Si": {"anions_around": 4.0, "median_bond_angstrom": 1.754}}, "largest_force_left_ev_angstrom": 0.015, "structure_from_learned_potential": {"lattice_angstrom": [[11.332, 0.0, 0.0], [0.0, 11.332, 0.0], [0.0, 0.0, 11.332]], "sites_fractional": [["Al", 0.3792, 0.7409, 0.7806], ["Al", 0.8739, 0.6817, 0.643], ["Al", 0.9559, 0.7548, 0.4034], ["N", 0.2429, 0.659, 0.3748], ["N", 0.9087, 0.4758, 0.5651], ["Al", 0.0717, 0.9, 0.9868], ["Al", 0.1425, 0.6524, 0.245], ["Al", 0.422, 0.1212, 0.0879], ["Al", 0.4535, 0.2968, 0.3192], ["N", 0.4285, 0.0322, 0.5081], ["N", 0.6084, 0.8788, 0.64], ["Al", 0.6256, 0.567, 0.7002], ["N", 0.9266, 0.3896, 0.9382], ["N", 0.6148, 0.2943, 0.9138], ["N", 0.8381, 0.6374, 0.0269], ["N", 0.6849, 0.6097, 0.2769], ["N", 0.8453, 0.3936, 0.1987], ["N", 0.1662, 0.0015, 0.907], ["Al", 0.1032, 0.5827, 0.0355], ["Al", 0.2615, 0.1093, 0.523], ["Al", 0.0839, 0.2549, 0.4437], ["N", 0.5541, 0.0228, 0.1025], ["Al", 0.4031, 0.6217, 0.3763], ["N", 0.1902, 0.0543, 0.6568], ["N", 0.5029, 0.7451, 0.4229], ["Al", 0.3031, 0.0637, 0.281], ["Al", 0.5459, 0.3844, 0.0264], ["N", 0.5727, 0.3717, 0.2128], ["N", 0.0457, 0.999, 0.1205], ["Al", 0.1075, 0.6677, 0.8261], ["N", 0.3807, 0.6546, 0.923], ["Al", 0.8755, 0.534, 0.8912], ["N", 0.5015, 0.2681, 0.4807], ["Al", 0.9485, 0.9368, 0.7571], ["Si", 0.9897, 0.534, 0.4513], ["Al", 0.8523, 0.0742, 0.9033], ["Al", 0.2553, 0.424, 0.4384], ["Al", 0.5677, 0.7356, 0.5722], ["N", 0.539, 0.1446, 0.7018], ["N", 0.6833, 0.799, 0.9226], ["Al", 0.0742, 0.3649, 0.8816], ["Al", 0.427, 0.8866, 0.1546], ["N", 0.8438, 0.8457, 0.6788], ["N", 0.963, 0.6116, 0.7691], ["Al", 0.2431, 0.8993, 0.6687], ["Al", 0.139, 0.1197, 0.0339], ["N", 0.4527, 0.1406, 0.2656], ["N", 0.1565, 0.5123, 0.893], ["N", 0.0858, 0.8236, 0.3163], ["Al", 0.2031, 0.2573, 0.2114], ["Al", 0.604, 0.7568, 0.2928], ["Al", 0.8231, 0.1291, 0.4121], ["N", 0.4453, 0.5775, 0.2234], ["Al", 0.1884, 0.6837, 0.5673], ["Al", 0.7535, 0.5769, 0.4256], ["Al", 0.4835, 0.9896, 0.6615], ["N", 0.1648, 0.1068, 0.3665], ["Al", 0.6873, 0.6318, 0.9553], ["N", 0.5902, 0.5432, 0.0492], ["N", 0.8997, 0.6036, 0.3526], ["Al", 0.2124, 0.3554, 0.6617], ["N", 0.7093, 0.0477, 0.8266], ["N", 0.5712, 0.4179, 0.6653], ["Al", 0.568, 0.412, 0.5005], ["N", 0.6081, 0.9399, 0.3254], ["N", 0.7842, 0.2876, 0.6786], ["Al", 0.7048, 0.1354, 0.6807], ["N", 0.7966, 0.9046, 0.13], ["N", 0.7264, 0.0696, 0.5328], ["Al", 0.84, 0.8, 0.9989], ["Al", 0.3199, 0.5012, 0.9015], ["N", 0.6888, 0.1681, 0.314], ["Al", 0.2647, 0.7397, 0.012], ["Al", 0.3294, 0.9787, 0.9021], ["N", 0.0804, 0.4228, 0.3901], ["N", 0.4125, 0.1283, 0.9251], ["N", 0.2303, 0.274, 0.5229], ["Al", 0.7183, 0.3287, 0.2796], ["N", 0.3838, 0.9075, 0.7624], ["N", 0.3359, 0.8801, 0.0294], ["N", 0.1048, 0.7407, 0.9736], ["N", 0.4773, 0.6495, 0.6839], ["Al", 0.7789, 0.9202, 0.2972], ["Si", 0.5847, 0.5247, 0.2029], ["N", 0.2138, 0.5145, 0.601], ["N", 0.9584, 0.1001, 0.7696], ["N", 0.0622, 0.284, 0.1487], ["N", 0.3481, 0.3654, 0.7562], ["N", 0.722, 0.4052, 0.4365], ["Al", 0.0107, 0.4108, 0.2366], ["Al", 0.7511, 0.9047, 0.5508], ["N", 0.1663, 0.2326, 0.9079], ["N", 0.9231, 0.912, 0.9146], ["Al", 0.0318, 0.4974, 0.6717], ["Al", 0.6405, 0.8891, 0.0579], ["Al", 0.9067, 0.2989, 0.0706], ["Si", 0.8246, 0.3538, 0.54], ["N", 0.8996, 0.0387, 0.297], ["N", 0.7203, 0.5347, 0.8265], ["Al", 0.5688, 0.1459, 0.8687], ["Al", 0.5719, 0.1228, 0.4708], ["Si", 0.5893, 0.0719, 0.2455], ["N", 0.8128, 0.8276, 0.4202], ["N", 0.5473, 0.7809, 0.1403], ["Si", 0.8957, 0.0329, 0.1385], ["N", 0.8582, 0.1442, 0.0468], ["Al", 0.9436, 0.2326, 0.6788], ["N", 0.0266, 0.5609, 0.1735], ["Al", 0.4527, 0.9015, 0.4148], ["Al", 0.3901, 0.5164, 0.6355], ["N", 0.0235, 0.6676, 0.5321], ["Al", 0.0601, 0.9893, 0.2866], ["Al", 0.1281, 0.1108, 0.795], ["Si", 0.2287, 0.8138, 0.3777], ["N", 0.2528, 0.838, 0.5197], ["Al", 0.4687, 0.655, 0.0687], ["N", 0.3031, 0.365, 0.2817], ["N", 0.0601, 0.3418, 0.7157], ["Al", 0.6876, 0.3734, 0.7937], ["N", 0.267, 0.1302, 0.1347], ["Al", 0.3273, 0.2688, 0.9036], ["Al", 0.4724, 0.2851, 0.6571], ["Al", 0.7017, 0.8829, 0.7817], ["N", 0.2116, 0.7404, 0.7272], ["N", 0.2443, 0.6149, 0.1201], ["Al", 0.8557, 0.5695, 0.1864], ["N", 0.3751, 0.393, 0.0159], ["N", 0.9245, 0.2356, 0.4962], ["N", 0.335, 0.902, 0.2945], ["N", 0.4211, 0.4924, 0.4735], ["N", 0.7102, 0.6407, 0.5762], ["Al", 0.3301, 0.4771, 0.1617]]}, "structure_after_r2scan": {"lattice_angstrom": [[11.293, 0.003, 0.098], [0.003, 11.263, -0.135], [0.098, -0.135, 11.392]], "sites_fractional": [["Al", 0.3789, 0.7418, 0.7812], ["Al", 0.875, 0.6786, 0.6435], ["Al", 0.9549, 0.7536, 0.4036], ["N", 0.2421, 0.6576, 0.3752], ["N", 0.9099, 0.4752, 0.5673], ["Al", 0.0713, 0.9013, 0.9841], ["Al", 0.1432, 0.6553, 0.2455], ["Al", 0.4223, 0.1217, 0.0898], ["Al", 0.4528, 0.298, 0.3217], ["N", 0.4291, 0.0314, 0.5108], ["N", 0.61, 0.8795, 0.6411], ["Al", 0.6258, 0.5694, 0.6993], ["N", 0.9257, 0.3887, 0.938], ["N", 0.6162, 0.296, 0.9103], ["N", 0.8369, 0.6371, 0.0275], ["N", 0.6864, 0.6084, 0.2755], ["N", 0.8465, 0.3931, 0.1987], ["N", 0.1665, 0.0031, 0.9068], ["Al", 0.1054, 0.5844, 0.036], ["Al", 0.2638, 0.1091, 0.5243], ["Al", 0.0841, 0.2525, 0.4423], ["N", 0.5527, 0.0207, 0.1043], ["Al", 0.4031, 0.6213, 0.3778], ["N", 0.1947, 0.0579, 0.6592], ["N", 0.5036, 0.7461, 0.4232], ["Al", 0.2996, 0.0636, 0.2796], ["Al", 0.545, 0.3839, 0.0241], ["N", 0.5731, 0.37, 0.2131], ["N", 0.0453, 0.9985, 0.1199], ["Al", 0.1082, 0.6673, 0.8278], ["N", 0.3831, 0.6544, 0.9216], ["Al", 0.8757, 0.5331, 0.8912], ["N", 0.5007, 0.2673, 0.4824], ["Al", 0.9498, 0.9347, 0.7563], ["Si", 0.9884, 0.5334, 0.4525], ["Al", 0.8511, 0.0743, 0.903], ["Al", 0.2525, 0.4258, 0.4389], ["Al", 0.568, 0.7364, 0.5715], ["N", 0.5394, 0.1456, 0.7024], ["N", 0.6846, 0.7985, 0.9213], ["Al", 0.0744, 0.3656, 0.8803], ["Al", 0.4268, 0.887, 0.1541], ["N", 0.8449, 0.8458, 0.6766], ["N", 0.9642, 0.6114, 0.77], ["Al", 0.2439, 0.9013, 0.672], ["Al", 0.1365, 0.1239, 0.0363], ["N", 0.4497, 0.1408, 0.2661], ["N", 0.1569, 0.513, 0.8929], ["N", 0.0867, 0.8214, 0.3159], ["Al", 0.2029, 0.2592, 0.2113], ["Al", 0.603, 0.7555, 0.2906], ["Al", 0.8223, 0.1296, 0.4117], ["N", 0.4459, 0.5775, 0.2247], ["Al", 0.1842, 0.6861, 0.5692], ["Al", 0.752, 0.576, 0.424], ["Al", 0.4836, 0.9899, 0.6621], ["N", 0.1617, 0.1052, 0.3668], ["Al", 0.6864, 0.632, 0.956], ["N", 0.5904, 0.5416, 0.0497], ["N", 0.9, 0.6003, 0.354], ["Al", 0.2134, 0.3528, 0.6604], ["N", 0.7087, 0.0485, 0.8258], ["N", 0.5724, 0.4188, 0.6654], ["Al", 0.569, 0.4109, 0.5022], ["N", 0.6069, 0.9406, 0.3245], ["N", 0.7845, 0.2872, 0.6783], ["Al", 0.7057, 0.1347, 0.6809], ["N", 0.7957, 0.9049, 0.1291], ["N", 0.7266, 0.0695, 0.5317], ["Al", 0.8407, 0.7996, 0.9967], ["Al", 0.3207, 0.5004, 0.8995], ["N", 0.6885, 0.1672, 0.3141], ["Al", 0.2654, 0.7413, 0.0121], ["Al", 0.3295, 0.9802, 0.9045], ["N", 0.0787, 0.4205, 0.3893], ["N", 0.4146, 0.1292, 0.9283], ["N", 0.2301, 0.2741, 0.5192], ["Al", 0.7187, 0.3275, 0.2785], ["N", 0.3847, 0.9081, 0.7637], ["N", 0.3365, 0.8821, 0.0303], ["N", 0.1053, 0.7412, 0.976], ["N", 0.477, 0.6506, 0.6818], ["Al", 0.7781, 0.9204, 0.296], ["Si", 0.585, 0.5229, 0.2021], ["N", 0.211, 0.5142, 0.6004], ["N", 0.9587, 0.0993, 0.7697], ["N", 0.0635, 0.282, 0.146], ["N", 0.3476, 0.3665, 0.755], ["N", 0.724, 0.4034, 0.4374], ["Al", 0.0109, 0.4114, 0.2364], ["Al", 0.7528, 0.9042, 0.5508], ["N", 0.166, 0.2342, 0.9093], ["N", 0.9235, 0.9114, 0.9125], ["Al", 0.0338, 0.4948, 0.6717], ["Al", 0.6405, 0.8876, 0.0579], ["Al", 0.9077, 0.2995, 0.0693], ["Si", 0.8253, 0.353, 0.5413], ["N", 0.8987, 0.0386, 0.2958], ["N", 0.7208, 0.5365, 0.8243], ["Al", 0.5692, 0.1467, 0.8672], ["Al", 0.5726, 0.1217, 0.4731], ["Si", 0.5877, 0.0718, 0.2461], ["N", 0.8124, 0.8291, 0.417], ["N", 0.5468, 0.7794, 0.14], ["Si", 0.8954, 0.0326, 0.1378], ["N", 0.8585, 0.1437, 0.048], ["Al", 0.944, 0.2302, 0.6784], ["N", 0.0281, 0.5611, 0.1731], ["Al", 0.456, 0.9037, 0.4118], ["Al", 0.3884, 0.5178, 0.6334], ["N", 0.0205, 0.6703, 0.532], ["Al", 0.0588, 0.9869, 0.2841], ["Al", 0.1278, 0.1113, 0.797], ["Si", 0.2284, 0.8141, 0.3806], ["N", 0.2456, 0.839, 0.5226], ["Al", 0.466, 0.6524, 0.0706], ["N", 0.3029, 0.3669, 0.2816], ["N", 0.0606, 0.3399, 0.7156], ["Al", 0.6861, 0.3755, 0.7907], ["N", 0.2661, 0.13, 0.1353], ["Al", 0.3266, 0.2679, 0.9046], ["Al", 0.4742, 0.2857, 0.6585], ["Al", 0.7019, 0.8827, 0.7813], ["N", 0.2111, 0.7423, 0.7289], ["N", 0.2476, 0.6176, 0.1199], ["Al", 0.8557, 0.5686, 0.1859], ["N", 0.3747, 0.3944, 0.0147], ["N", 0.9256, 0.2334, 0.4976], ["N", 0.3352, 0.9014, 0.2969], ["N", 0.4221, 0.4922, 0.4729], ["N", 0.7105, 0.6409, 0.5752], ["Al", 0.3299, 0.4774, 0.1625]]}, "run_times": ["r²SCAN and HSE06 on the channel's crystal in our DFT code (8 atoms): 322 s on 16 vCPUs (Intel Xeon).", "melt and quench of the insulator on the channel with PET-MAD, 10 runs (289 atoms): 1,170 to 1,772 s each on 16 vCPUs (AMD EPYC, Intel Xeon).", "r²SCAN relaxation of the stack in our DFT code, 10 runs (289 atoms): 226 to 484 s each on 16 vCPUs (Intel Xeon).", "melt, quench and vibrations of the glass with PET-MAD, on its energy's gradient, 6 runs (132 atoms): 6,051 to 6,151 s each on 4 vCPUs (AMD EPYC).", "r²SCAN relaxation of the glass in our DFT code, 6 runs (132 atoms): 72 to 266 s each on 16 vCPUs (AMD EPYC, Intel Xeon).", "levels of the glass in our DFT code, once with HSE06 and twice with dielectric-dependent PBE0, 6 runs (132 atoms): 98 to 280 s each on 16 vCPUs (AMD EPYC, Intel Xeon)."]}